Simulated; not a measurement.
{"formula": "Zr5Hg3", "space_group": "P4/mmm", "property": "magnetic ground state among collinear orders", "method": {"name": "r²SCAN", "program": "dft", "known_error": "On metals with no moment on V to Ni or in an f shell in our tests, it told rightly whether a magnet has a net moment or is an antiferromagnet in 4 of 7, gave moments to 7 of 18 that have no magnetic order, and made weak magnets' moments several times too large. Its competing phases and elements may have used any of our builds. Put on one zero, their energies agreed within 0.13 meV per atom in nine of ten, but about one magnetic run in fifty ended in another state."}, "notes": ["The moments are spins alone, and a site's is that within a sphere whose radius is about 0.4 of its atom's shortest bond.", "A label such as Zr1 counts that element's sites, in the structure's order.", "The values with spin–orbit coupling rest on a further run, with no atom moved and the spins started along c. All the others leave it out.", "The polarisation is averaged over about 0.1 eV."], "caution": "Some of these results are doubtful; see the notes after them.", "structure": {"cell": {"a": 3.185, "c": 17.297}, "sites": [["Zr", "1a", 0, 0, 0], ["Zr", "2g", 0, 0, 0.2457], ["Zr", "2h", 0.5, 0.5, 0.3751], ["Hg", "1b", 0, 0, 0.5], ["Hg", "2h", 0.5, 0.5, 0.1208]], "relaxed_in": "r²SCAN", "starting_structure": "a calculated one from the Alexandria database"}, "values": {"magnetic_order": "ferromagnetic", "kind_of_order_is_decided_in_this_method": false, "net_moment_μB_per_formula_unit": 0.37, "magnetisation_T": 0.025, "site_moments_μB": {"Zr1": 0.19}, "spin_polarisation_at_fermi_level_percent": 1, "with_spin_orbit": {"net_spin_moment_μB_per_formula_unit": 0.0}, "without_it_on_the_same_k_points": {"net_spin_moment_μB_per_formula_unit": 0.11}, "list_of_orders": [{"order": "spins opposed in all of the Zr1–Zr1 pairs at 17.30 Å", "energy_meV_per_magnetic_atom": -1.6}, {"order": "parallel spins", "energy_meV_per_magnetic_atom": 0}]}, "ground_state": {"method": "r²SCAN", "program": "dft", "energy_above_hull_meV_per_atom": 20}, "notes_on_the_results": {"notes": ["By their coarse meshes of k-points, the list's energies can be several meV off.", "The magnetic order is undecided, since the lowest states are too close to rank with confidence. One of them has opposed spins and no net moment, and the values are for another. DFT often gives a metal weak moments that the real one lacks, so this one's may not be real.", "This is the lowest state found from seven collinear starts. The list's distances and energies, per magnetic atom, are from rougher runs with fewer k-points, on the structure relaxed from parallel spins. With the full k-points, and relaxed only where that promised a gain, the best other state lies 0.6 meV per magnetic atom higher. The atoms that count as magnetic here are 1/5 of the Zr.", "Its states at the Fermi level have no value with spin–orbit coupling, since the ground state and the further runs with it and without it don't all have the same net moment, which may or may not be the coupling's doing.", "The moments vanish in a run with spin–orbit coupling, so the magnetic order that is given may exist only without it."]}}